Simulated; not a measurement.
{"formula": "FrDyCdSe3", "space_group": "Cmcm", "property": "relaxed structure and formation energy", "method": {"name": "r²SCAN+rVV10", "program": "our DFT code", "known_error": "On compounds with a large volume per atom in our tests, it missed measured formation enthalpies by 0.06 eV per atom and volumes by 1.7% on average."}, "notes": ["DFT took every step of the relaxation. No distortion of lower symmetry was looked for, except any that an order of spins or orbitals brings, so the crystal may be unstable against one.", "The values with spin–orbit coupling rest on a further run, with no atom moved. All the others leave it out.", "The hull is built from a list of measured and predicted phases of these elements, in the same method. Most of those were relaxed by a learned potential and then loosely by DFT, which in a few left the potential's cell as it was.", "A label such as Se1 counts that element's sites, in the structure's order.", "Our list of phases has no other structure of this formula, so none was compared.", "Nearly all the compounds of Fr from which the hull is built are copies of like elements' compounds, so a missing competing phase is likelier than usual.", "Dy is calculated as trivalent, with its 4f electrons held in the core, so their moment and levels are left out. Its PAW file is pslibrary's, regenerated with an added f projector that was set by agreement with VASP.", "Holding 4f in the core leaves false steps in formation energy from one lanthanide to the next. The energy above the hull mostly cancels these steps. A frozen 4f shell overstates the lanthanides' contraction. In our r²SCAN tests against measured cells, insulators' volumes were typically 2% too large with Pr or Nd and 1 to 2% too small with Dy to Tm, against 0.5% too large with Y, La or Lu.", "Francium has no stable isotope, so this crystal is radioactive.", "The gap in r²SCAN+rVV10 is usually too narrow, but the 4f levels that are left out, above all Pr's and Tb's, can really lie inside a wide gap, and make the real one narrower still.", "With spin–orbit coupling a gap in r²SCAN+rVV10 is usually too narrow, so it needn't be nearer the real one than the gap without.", "Its values with spin–orbit coupling are our DFT code's without it, plus the changes that VASP finds in r²SCAN, since our DFT code can't add it with our PAW files that hold 4f electrons in the core."], "values": {"formation_energy_eV_per_atom": -1.591, "energy_above_hull_meV_per_atom": 0, "band_gap_eV": 2.53, "gap_is_direct": true, "least_direct_gap_eV": 2.53, "density_g_per_cm3": 6.43, "volume_Å3_per_atom": 31.63, "magnetic_order_without_4f_moments": "none", "formation_energy_with_spin_orbit_eV_per_atom": -1.587, "band_gap_with_spin_orbit_eV": 2.4, "least_direct_gap_with_spin_orbit_eV": 2.4, "dimensions_of_bonding": 3, "is_polar": false, "nearest_neighbours_Å": {"Cd–Se": 2.59, "Dy–Se": 2.89, "Fr–Se": 3.67}, "neighbours": {"Fr": "8 Se (2 at 3.67, 2 at 3.82 and 4 at 3.85 Å)", "Dy": "6 Se (4 at 2.89 and 2 at 2.92 Å) [DySe₆ octahedron, angles 86 to 94°]", "Cd": "4 Se (2 at 2.59 and 2 at 2.67 Å) [CdSe₄ tetrahedron, angles 105 to 124°]", "Se1": "2 Cd at 2.67 Å, 2 Dy at 2.92 Å and 2 Fr at 3.67 Å", "Se2": "1 Cd at 2.59 Å, 2 Dy at 2.89 Å and 3 Fr (1 at 3.82 and 2 at 3.85 Å)"}, "shortest_distances_of_other_pairs_Å": {"Dy–Cd": 3.56}, "lowest_mixture_of_other_formulas": [{"formula": "Fr2Cd3Se4", "space_group": "Ibam", "share_of_atoms": 0.5, "formation_energy_eV_per_atom": -1.028, "structure_is_by_analogy": true}, {"formula": "FrDy3Se5", "space_group": "Pnma", "share_of_atoms": 0.5, "formation_energy_eV_per_atom": -2.138, "structure_is_by_analogy": true}], "energy_above_that_mixture_meV_per_atom": -8}, "structure": {"cell": {"a": 4.243, "b": 16.15, "c": 11.078}, "sites": [["Fr", "4c", 0, 0.2574, 0.25], ["Dy", "4a", 0, 0, 0], ["Cd", "4c", 0, 0.5431, 0.25], ["Se", "4c", 0, 0.9428, 0.25], ["Se", "8f", 0, 0.3817, 0.5432]], "relaxed_in": "r²SCAN+rVV10", "before_relaxation": {"source": "a guess, made by putting other elements into another crystal's structure, with its cell estimated from like compounds, by learned potentials and a fit to DFT's volumes", "space_group": "Cmcm", "cell": {"a": 4.31, "b": 16.357, "c": 11.179}, "sites": [["Fr", "4c", 0, 0.2559, 0.25], ["Dy", "4a", 0, 0, 0], ["Cd", "4c", 0, 0.5398, 0.25], ["Se", "4c", 0, 0.9399, 0.25], ["Se", "8f", 0, 0.3832, 0.5448]]}}, "notes_on_the_results": {"notes": ["Through its 6 Se, Dy shares edges with 2 Dy and 4 Cd, and corners with 2 Dy (Dy–Se–Dy 143°). Through its 4 Se, Cd shares edges with 4 Dy, and corners with 2 Cd (Cd–Se–Cd 105°). That count leaves out Fr.", "The formation energy is relative to bcc Fr (a calculated form, as the solid has never been made), hcp Dy (taken without spin, though weak 5d moments would lower that metal by about 20 meV per atom in r²SCAN with 4f frozen), hcp Cd and trigonal Se.", "The relaxed crystal is itself among the listed phases, one built by analogy with a form of CsDyCdSe₃.", "No moments survive from a start with parallel spins.", "The band gap is direct, at Γ.", "In VASP's r²SCAN, the gap with spin–orbit coupling is 2.45 eV, against 2.58 eV without it. Its band edges weren't searched for again with spin–orbit coupling, so its gap with that may be too wide."]}, "run_times": {"relaxation_and_ground_state": ["Our DFT code, r²SCAN+rVV10 single point, 2 runs (12 atoms): 76 s (120 k-points) and 1.8 min (24 k-points, spin-polarised) on 4 vCPUs (Intel Xeon).", "Our DFT code, r²SCAN+rVV10 relaxation (12 atoms, 24 k-points, 7 steps): 5.1 min on 4 vCPUs (Intel Xeon).", "Our DFT code, r²SCAN+rVV10 single point with band energies (12 atoms, 24 k-points, bands at 49 k-points): 33 s on 16 vCPUs (Intel Xeon).", "Our DFT code, r²SCAN+rVV10 single point with band energies (12 atoms, 24 k-points, bands at 4 k-points): 52 s on 4 vCPUs (Intel Xeon)."]}}